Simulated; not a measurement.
{"formula": "BaSn2S5", "space_group": "Pccn", "property": "Bader charges", "method": {"name": "r²SCAN+rVV10, with Bader's analysis of the density", "program": "our DFT code", "known_error": "In our tests on over 100 crystals, our DFT code's and VASP's mean charges of an element differed by 0.01 e in the median, and by about 0.3 e at most, in perchlorates, where our DFT code's match a calculation with all the electrons."}, "notes": ["Sites are numbered by element in the order of the structure's list, and are given only where an element's atoms differ by 0.05 e or more.", "A Bader charge is not an oxidation state: in a salt it's usually smaller, and in an alloy it also counts how the atoms share the space.", "Our own script averages the atoms' charges, and gives any maximum of the density on a bond between two like atoms of a non-metal or metalloid to those atoms.", "The values leave out spin–orbit coupling.", "The remaining notes are on the crystal's structure and ground state.", "The gap in r²SCAN+rVV10 is typically 20 to 30% too narrow, by our tests."], "values": {"mean_charges_e": {"Ba": 1.54, "Sn": 1.64, "S": -0.96}, "charges_of_unlike_sites_e": {"S1": -0.91, "S2": -0.97, "S3": -0.99}, "mean_basin_volumes_Å3": {"Ba": 26.3, "Sn": 16.4, "S": 28.7}}, "structure": {"cell": {"a": 6.673, "b": 10.693, "c": 11.352}, "sites": [["Ba", "4c", 0.25, 0.25, 0.1979], ["Sn", "8e", 0.2463, 0.5597, 0.4716], ["S", "4d", 0.25, 0.75, 0.3438], ["S", "8e", 0.0499, 0.5287, 0.6505], ["S", "8e", 0.0708, 0.1357, 0.4364]], "relaxed_in": "r²SCAN+rVV10", "starting_structure": "a measured one from the Crystallography Open Database"}, "ground_state": {"method": "r²SCAN+rVV10", "program": "our DFT code", "energy_above_hull_meV_per_atom": 6, "magnetic_order": "none"}, "run_times": {"this_property": ["Our DFT code, r²SCAN+rVV10 single point with Bader charges (32 atoms, 54 k-points): 26 s on 16 vCPUs (AMD EPYC)."]}}